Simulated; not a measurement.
{"formula": "CuSCN", "space_group": "Pbca", "property": "relaxed structure and ground state", "method": {"name": "MS2", "program": "VASP 6.6.1", "in_general": "The crystal is relaxed with density functional theory in VASP, a plane-wave PAW code, using MS2, a meta-GGA functional, with spin. DFT starts from a learned potential's guess (PET-MAD or PET-OMat) where that lies near the starting structure, and from the starting structure too where the guess goes far. A few collinear magnetic orders are tried wherever a moment survives, and the relaxation keeps the starting symmetry unless such an order lowers it. All this is at 0 K, for perfectly ordered crystals, without zero-point energy, spin–orbit coupling, a Hubbard U or long-range dispersion forces. VASP gives the energies, forces and stresses, and our own optimiser moves the atoms and the cell, with the stress corrected for the finite cutoff. In our tests, runs on one structure settled in states up to 0.17 eV per atom apart, and volumes were up to 8% too small."}, "structure": {"cell": {"a": 6.586, "b": 10.95, "c": 7.192}, "sites": [["Cu", "8c", 0.1399, 0.1855, 0.1531], ["C", "8c", 0.14, 0.5771, 0.7939], ["N", "8c", 0.1198, 0.0201, 0.2311], ["S", "8c", 0.1727, 0.7167, 0.8815]], "relaxed_in": "MS2", "starting_structure": "a calculated one from the Materials Project", "before_relaxation": {"space_group": "Pbca", "cell": {"a": 6.659, "b": 11.005, "c": 7.223}, "sites": [["Cu", "8c", 0.1363, 0.1841, 0.1561], ["C", "8c", 0.1397, 0.5782, 0.7954], ["N", "8c", 0.118, 0.0194, 0.2319], ["S", "8c", 0.1738, 0.7165, 0.8825]]}}, "values": {"volume_Å3_per_atom": 16.21, "density_g_per_cm3": 3.12, "formation_energy_eV_per_atom": 0.281, "band_gap_eV": 2.51, "least_direct_gap_eV": 2.51, "magnetic_order": "none"}, "notes_on_the_results": {"notes": ["Relaxed CuSCN: space group Pbca, 32 atoms in the primitive cell, 16.21 Å³ per atom, 3.12 g/cm³", "Neighbours: Cu has 1 N at 1.90 Å and 3 S (1 at 2.32, 1 at 2.33 and 1 at 2.34 Å) [CuNS₃ tetrahedron, angles 104 to 115°]. C has 1 N at 1.16 Å and 1 S at 1.67 Å (N–C–S 179°). N has 1 C at 1.16 Å and 1 Cu at 1.90 Å (C–N–Cu 168°). S has 1 C at 1.67 Å and 3 Cu (1 at 2.32, 1 at 2.33 and 1 at 2.34 Å). The shortest Cu–Cu distance is 3.58 Å.", "Formation energy: 0.281 eV per atom, from fcc Cu (space group Fm-3m), graphite (space group P6_3/mmc), N₂ molecules and orthorhombic S₈ (space group Fddd).", "Magnetism: no moments survive from a start with parallel spins.", "Band gap (MS2): 2.51 eV, direct, at Γ."]}, "run_times": {"this_calculation": ["The learned potential PET-MAD, first guess at the structure, which DFT may not use (32 atoms): 11 s on 4 vCPUs (Intel Xeon).", "VASP, MS2 single point, 2 runs (32 atoms): 4.6 min (36 k-points) and 8.7 min (12 k-points, spin-polarised, light settings) on 16 vCPUs.", "The learned potential PET-OMat, finite-difference Hessian to precondition DFT's relaxation (32 atoms): 9 s on 4 vCPUs (Intel Xeon).", "VASP, MS2 relaxation (32 atoms, 12 k-points, 5 steps): 15 min on 16 vCPUs (Intel Xeon).", "VASP, MS2 single point with band energies (32 atoms, 24 k-points, bands at 48 k-points): 25 min on 16 vCPUs (AMD EPYC).", "Together these used 14 vCPU-hours."]}}